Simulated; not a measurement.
{"formula": "RbLi2SeCl", "space_group": "I4mm", "property": "band gap", "method": {"name": "HSE06, without phonons or spin–orbit coupling, but for the values that name the coupling", "program": "dft", "known_error": "In our tests on 150 semiconductors to which it gave 1 to 4 eV, HSE06 missed the measured gap by 0.3 eV on average, and was up to about 1 eV too narrow in ionic ones."}, "notes": ["Coordinates of k are in the reciprocal axes of the conventional cell."], "values": {"band_gap_eV": 3.91, "gap_type": "indirect", "valence_top_at": "zone-boundary point k = (0.5, 0, 0.5)", "conduction_bottom_at": "Γ", "least_direct_gap_eV": 4.05, "least_direct_gap_at": "Γ", "band_gap_with_spin_orbit_eV": 3.89}, "structure": {"cell": {"a": 4.208, "c": 13.274}, "sites": [["Rb", "2a", 0, 0, 0], ["Li", "4b", 0, 0.5, 0.2383], ["Se", "2a", 0, 0, 0.643], ["Cl", "2a", 0, 0, 0.3427]], "relaxed_in": "r²SCAN+rVV10", "starting_structure": "a calculated one from the Alexandria database"}, "ground_state": {"method": "r²SCAN+rVV10", "program": "dft", "energy_above_hull_meV_per_atom": 62, "band_gap_eV": 3.43, "magnetic_order": "none"}, "notes_on_the_results": {"notes": ["The gap with spin–orbit coupling is HSE06's, less the 0.02 eV that the coupling takes from the gap in r²SCAN on this structure."]}, "run_times": {"this_property": ["HSE06 single point with band energies (5 atoms, 75 k-points, bands at 2 k-points): 8 s on 16 vCPUs (Intel Xeon).", "r²SCAN single point, 2 runs (5 atoms): 6 s (72 k-points) and 11 s (400 k-points) on 4 vCPUs (Intel Xeon).", "r²SCAN single point with band energies, 2 runs (5 atoms, 72 k-points): 6 s (bands at 8 k-points) and 10 s (bands at 61 k-points) on 4 vCPUs (Intel Xeon).", "r²SCAN+SOC single point with band energies (5 atoms, 72 k-points, with a search for the band edges over many further k-points): 12 s on 16 vCPUs (Intel Xeon).", "Together these used 7.5 vCPU-minutes.", "Of these, the runs added for a study of the band edges with spin–orbit coupling (methods run: r²SCAN, r²SCAN+SOC) used 5.4 vCPU-minutes.", "A calculation may also rest on runs that weren't added for it."]}}